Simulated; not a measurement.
{"formula": "AgScCr2O8", "space_group": "I-4m2", "property": "piezoelectric response", "method": {"name": "r²SCAN, from the Berry phases and stresses of strained cells, the Born charges and the vibrations at Γ, at 0 K", "program": "dft", "known_error": "In our tests of r²SCAN on three crystals like wurtzite, d₃₃ was 2 to 20% from the measured one, and a soft crystal's coefficients, or those whose electrons' and atoms' parts largely cancel, can be much further off."}, "notes": ["The coefficients are the independent ones of one domain, in Voigt's notation, with x along a and y in the plane of a and b. e is for a held strain, and d for a free crystal. Both change sign in the inverted crystal."], "structure": {"cell": {"a": 6.974, "c": 6.085}, "sites": [["Ag", "2a", 0, 0, 0], ["Sc", "2c", 0, 0.5, 0.25], ["Cr", "2b", 0, 0, 0.5], ["Cr", "2d", 0, 0.5, 0.75], ["O", "8i", 0.1965, 0, 0.6505], ["O", "8i", 0.3209, 0, 0.0729]], "relaxed_in": "r²SCAN", "starting_structure": "a calculated one from the Alexandria database"}, "values": {"largest_longitudinal_e_C_per_m2": 0.1, "largest_longitudinal_d_pC_per_N": 4.3, "largest_shear_d_pC_per_N": 14.7, "size_of_hydrostatic_d_pC_per_N": 0.0, "largest_longitudinal_g_mV_m_per_N": 25.7, "largest_thickness_coupling_k2_percent": 0.0, "largest_shear_thickness_coupling_k2_percent": 4.3, "largest_clamped_film_e31f_C_per_m2": 0.55, "largest_harvesting_figure_GPa": 2.0, "e_C_per_m2": {"e15": 0.37, "e31": -0.47}, "d_pC_per_N": {"d15": 14.7, "d31": -3.5}, "elastic_constants_GPa": {"C11": 181, "C12": 46.2, "C13": 87.1, "C33": 227, "C44": 24.9, "C66": 13.6}}, "ground_state": {"method": "r²SCAN", "program": "dft", "energy_above_hull_meV_per_atom": 35, "magnetic_order": "none"}, "notes_on_the_results": {"notes": ["The longitudinal e is largest in size along (x, y, z) = (0.82, 0.00, 0.58), at +0.10 C/m². Of that, +0.21 comes from the electrons with the atoms held, and −0.11 from the atoms' shifts, to which the vibration at 153 cm⁻¹ (65% Sc and 29% O, by kinetic energy) gives −0.30.", "A plate's most nearly longitudinal thickness vibration has a coupling k² of under 0.1%, however the plate is cut. A shear thickness vibration's k² is up to 4.3%, with the normal along a. Its motion is along (x, y, z) = (0.00, 0.00, 1.00), with an e of 0.37 C/m² in size and a stiffness at zero field of 24.9 GPa. The static permittivity along that normal is 13.5.", "In a film that its substrate holds in the plane, the transverse coefficient e₃₁,f, which is the charge on its faces for a stretch in the plane, is up to 0.55 C/m² in size, with the film's normal along (x, y, z) = (0.89, 0.00, 0.45). With that normal, e₃₁,f is −0.55 C/m² for a stretch along (x, y, z) = (−0.45, 0.00, 0.89), against +0.06 for one across that. Of the −0.55, −0.24 comes from the electrons with the atoms held, and −0.31 from the atoms' shifts, to which the vibration at 848 cm⁻¹ (66% O and 34% Cr, by kinetic energy) gives −0.35. The harvesting figure e₃₁,f²/ε is up to 2.0 GPa, with the normal along (x, y, z) = (0.92, 0.00, 0.38), where e₃₁,f is 0.54 C/m² in size and the film's relative permittivity is 16.5.", "In size, the largest longitudinal d is 4.3 pC/N, along (x, y, z) = (0.82, 0.00, 0.58). The largest voltage coefficient g of a plate with electrodes on its faces, which is d over the free crystal's permittivity, both along its normal, is 25.7 mV m/N, along (x, y, z) = (0.88, 0.00, 0.47). The largest shear coefficient of any cut is 14.7 pC/N in size, with the field along a, and the shear in a plane that contains the field. The crystal isn't polar, so an equal pressure on all sides gives no polarisation.", "The remaining notes are on the crystal's structure and ground state.", "At its size, the gap in r²SCAN is typically 20 to 40% too narrow, by our tests, and can be under half the real one."]}, "run_times": {"this_property": ["r²SCAN DFPT Γ-point phonons, permittivity and Born charges with their ground state (12 atoms, 192 k-points, further k-points of its own for the field's response): 53 s on 16 vCPUs (Intel Xeon).", "r²SCAN single point with Berry-phase polarisation, 3 runs (12 atoms, 8×8×8 k-mesh): 40 to 58 s each on 4 vCPUs (Intel Xeon), summing to 2.6 min.", "r²SCAN single point with Berry-phase polarisation, 2 runs (12 atoms, 8×8×8 k-mesh): 16 to 24 s each on 16 vCPUs.", "Together these used 35 vCPU-minutes."]}}